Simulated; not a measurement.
{"formula": "C8H6Cl3NO", "space_group": "Pc", "property": "electric field gradients and quadrupole couplings", "method": {"name": "r²SCAN+rVV10", "program": "dft", "known_error": "In our tests on 74 crystals, 83 quadrupole couplings of various elements lay typically 10% from the measured ones, and within 25% four times in five, though small ones can be far off."}, "notes": ["The gradients are for atoms at rest. Vzz is the tensor's principal value of largest size. A coupling is the size of eQVzz/h, for the isotope's tabulated quadrupole moment Q (Stone, IAEA, INDC(NDS)-0833, 2021). A site's number counts its element's sites in the structure's order.", "Our tests had no ²H, and no ¹⁴N in a molecule. Where water or a CH₃, NH₃ or NH₄ group turns, a measured coupling is an average, and can be far smaller.", "The remaining notes are on the crystal's structure and ground state.", "In a crystal of molecules, the gap in r²SCAN+rVV10 was typically 35 to 45% narrower than by G₀W₀ in our tests."], "caution": "Some of these results are doubtful; see the notes after them.", "values": {"sites": {"C1": {"Vzz_1e21_V_per_m2": 3.7, "asymmetry": 0.61}, "C2": {"Vzz_1e21_V_per_m2": 0.93, "asymmetry": 0.73}, "C3": {"Vzz_1e21_V_per_m2": 2.21, "asymmetry": 0.37}, "C4": {"Vzz_1e21_V_per_m2": 3.06, "asymmetry": 0.92}, "C5": {"Vzz_1e21_V_per_m2": -2.81, "asymmetry": 0.94}, "C6": {"Vzz_1e21_V_per_m2": 2.1, "asymmetry": 0.3}, "C7": {"Vzz_1e21_V_per_m2": 2.75, "asymmetry": 0.98}, "C8": {"Vzz_1e21_V_per_m2": -2.19, "asymmetry": 0.04}, "H1": {"Vzz_1e21_V_per_m2": 2.82, "asymmetry": 0.01, "isotope": "2H", "quadrupole_coupling_size_MHz": 0.195, "highest_NQR_line_MHz": 0.147}, "H2": {"Vzz_1e21_V_per_m2": 2.75, "asymmetry": 0.04, "isotope": "2H", "quadrupole_coupling_size_MHz": 0.19, "highest_NQR_line_MHz": 0.144}, "H3": {"Vzz_1e21_V_per_m2": 2.82, "asymmetry": 0.08, "isotope": "2H", "quadrupole_coupling_size_MHz": 0.195, "highest_NQR_line_MHz": 0.15}, "H4": {"Vzz_1e21_V_per_m2": 2.91, "asymmetry": 0.08, "isotope": "2H", "quadrupole_coupling_size_MHz": 0.201, "highest_NQR_line_MHz": 0.155}, "H5": {"Vzz_1e21_V_per_m2": 2.81, "asymmetry": 0.02, "isotope": "2H", "quadrupole_coupling_size_MHz": 0.194, "highest_NQR_line_MHz": 0.147}, "H6": {"Vzz_1e21_V_per_m2": 3.02, "asymmetry": 0.22, "isotope": "2H", "quadrupole_coupling_size_MHz": 0.209, "highest_NQR_line_MHz": 0.168}, "O": {"Vzz_1e21_V_per_m2": -15.2, "asymmetry": 0.23, "isotope": "17O", "quadrupole_coupling_size_MHz": 9.41, "highest_NQR_line_MHz": 2.79}, "N": {"Vzz_1e21_V_per_m2": -7.48, "asymmetry": 0.41, "isotope": "14N", "quadrupole_coupling_size_MHz": 3.7, "highest_NQR_line_MHz": 3.15}, "Cl1": {"Vzz_1e21_V_per_m2": 35.6, "asymmetry": 0.14, "Vzz_axis": "towards a neighbouring C", "isotope": "35Cl", "quadrupole_coupling_size_MHz": 70.4, "highest_NQR_line_MHz": 35.3}, "Cl2": {"Vzz_1e21_V_per_m2": 36.3, "asymmetry": 0.12, "Vzz_axis": "towards a neighbouring C", "isotope": "35Cl", "quadrupole_coupling_size_MHz": 71.7, "highest_NQR_line_MHz": 35.9}, "Cl3": {"Vzz_1e21_V_per_m2": 36.5, "asymmetry": 0.11, "Vzz_axis": "towards a neighbouring C", "isotope": "35Cl", "quadrupole_coupling_size_MHz": 72.1, "highest_NQR_line_MHz": 36.1}}}, "structure": {"cell": {"a": 3.723, "b": 12.54, "c": 9.565, "beta": 102.02}, "sites": [["C", "2a", 0, 0.0062, 0], ["C", "2a", -0.0392, 0.111, 0.0711], ["C", "2a", 0.1827, 0.3713, 0.5808], ["C", "2a", 0.1885, 0.2659, 0.6249], ["C", "2a", 0.7941, 0.321, 0.3567], ["C", "2a", 0.7975, 0.2161, 0.4027], ["C", "2a", 0.9852, 0.3993, 0.4463], ["C", "2a", 0.996, 0.1865, 0.5373], ["H", "2a", 0.0683, 0.1749, 0.0147], ["H", "2a", 0.0909, 0.1105, 0.1841], ["H", "2a", 0.3341, 0.4313, 0.6503], ["H", "2a", 0.6406, 0.1565, 0.3347], ["H", "2a", 0.6688, 0.1262, 0.0644], ["H", "2a", 1.0119, 0.0683, 0.6917], ["O", "2a", 0.0295, 0.0008, 0.3747], ["N", "2a", 0.995, 0.0811, 0.585], ["Cl", "2a", 0.4445, 0.2325, 0.7913], ["Cl", "2a", 0.5464, 0.3532, 0.1889], ["Cl", "2a", 0.9791, 0.4694, 0.8935]], "relaxed_in": "r²SCAN+rVV10", "starting_structure": "a measured one from the Crystallography Open Database"}, "ground_state": {"method": "r²SCAN+rVV10", "program": "dft", "energy_above_hull_meV_per_atom": 240, "magnetic_order": "none"}, "notes_on_the_results": {"notes": ["By Löwdin's projections, Cl1's p orbital along the axis of Vzz holds 1.26 electrons, and the two across it 1.93 each on average; Cl2's p orbital along the axis of Vzz holds 1.25 electrons, and the two across it 1.93 each on average; Cl3's p orbital along the axis of Vzz holds 1.26 electrons, and the two across it 1.93 each on average. These counts move charge from anions to cations, so they compare only between sites with like neighbours, and to about 0.03 electron. In our tests such counts followed large changes of a gradient, but not always those of about 10%.", "Where the asymmetry is near 1, Vzz's sign and axis say little.", "The remaining notes are on the crystal's structure and ground state.", "Its volume ends 7% smaller than in the measured structure from which it began. The calculation leaves out thermal and zero-point expansion."]}, "run_times": {"this_property": ["r²SCAN+rVV10 single point with electric field gradients (38 atoms, 96 k-points): 24 s on 16 vCPUs (AMD EPYC).", "r²SCAN+rVV10 single point (38 atoms, 96 k-points): 33 s on 16 vCPUs (AMD EPYC).", "Together these used 15 vCPU-minutes."]}}